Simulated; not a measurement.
{"formula": "NaCe3Se4", "space_group": "Pm-3m", "property": "band gap", "method": {"name": "HSE06, without phonons or spin–orbit coupling", "program": "dft", "known_error": "In our tests HSE06 left no gap in two magnets that are measured to have one of about 1 eV or more."}, "notes": ["The calculation keeps the crystal's symmetry, so it could miss a gap that needs orbitals or charges to order, or atoms to pair.", "The remaining notes are on the crystal's structure and ground state.", "r²SCAN leaves the 4f electron of trivalent Ce at the Fermi level, which can make an insulator a metal. A partly filled 4f shell has several states in r²SCAN, and a calculation can end in one that is up to 0.1 eV per atom above the lowest.", "r²SCAN+rVV10 can give a metal moments that are too large, or that the real one lacks, and can choose the wrong order."], "structure": {"cell": {"a": 5.992}, "sites": [["Na", "1a", 0, 0, 0], ["Ce", "3c", 0, 0.5, 0.5], ["Se", "1b", 0.5, 0.5, 0.5], ["Se", "3d", 0.5, 0, 0]], "relaxed_in": "r²SCAN+rVV10", "starting_structure": "a calculated one from the Alexandria database"}, "values": {"band_gap_eV": 0.0}, "ground_state": {"method": "r²SCAN+rVV10", "program": "dft", "energy_above_hull_meV_per_atom": 14, "band_gap_eV": 0.0, "magnetic_order": "antiferromagnetic", "kind_of_order_is_decided_in_this_method": false}, "notes_on_the_results": {"notes": ["The remaining notes are on the crystal's structure and ground state.", "The crystal lies 14 meV per atom above another structure of this formula, one from Alexandria in space group Pm-3m, which starts out like this one and relaxes to a lower minimum."]}, "run_times": {"this_property": ["HSE06 single point with band energies (16 atoms, 4×4×4 k-mesh, bands at 4 k-points, spin-polarised): 34 min on 32 vCPUs (Intel Xeon).", "PBEsol+U single point, 2 runs (16 atoms, 2×2×2 k-mesh, spin-polarised): 42 s to 2.0 min each on 4 vCPUs (Intel Xeon).", "PBEsol+U search for the lowest filling of the orbitals (16 atoms, 2×2×2 k-mesh, spin-polarised, light settings): 9.3 min on 4 vCPUs (Intel Xeon).", "HSE06 single point with band energies, with its SCF unconverged, 2 runs (16 atoms, 4×4×4 k-mesh, bands at 4 k-points, spin-polarised): 5.2 to 11 min each on 32 vCPUs (Intel Xeon).", "Together these used 28 vCPU-hours."]}}